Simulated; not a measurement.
{"formula": "CuV4O11", "space_group": "Cm", "property": "refractive index and optical absorption", "method": {"name": "r²SCAN by independent particles, moved to HSE06's gap, without excitons, local fields, phonons or spin–orbit coupling", "program": "dft", "known_error": "We have no test on magnets, and in our tests on 54 other crystals with direct gaps over 1.2 eV, it missed the refractive index measured below the gap by 3% on average."}, "notes": ["The onsets share the error of HSE06's gap. In our tests on nine magnetic oxides of copper, HSE06's gap was always wider than the measured one, by 1.4 eV on average.", "Coordinates of k are in the reciprocal axes of the conventional cell.", "The remaining notes are on the crystal's structure and ground state.", "r²SCAN can choose the wrong magnetic order, or give one to a crystal that really has none."], "caution": "Some of these results are doubtful; see the notes after them.", "values": {"refractive_index_at_long_wavelengths": 2.38, "electronic_permittivity": 5.68, "refractive_index_at_589_nm": 2.52, "refractive_index_at_589_nm_by_polarisation": {"nearly perpendicular to the ab plane": 2.45, "along b": 2.49, "at 3° from a": 2.61}, "birefringence_at_long_wavelengths": 0.14, "birefringence_at_589_nm": 0.153, "abbe_number": null, "onset_of_direct_absorption_at_1_per_μm_eV": 2.83, "onset_above_band_gap_eV": 0.34, "onset_of_direct_absorption_at_10_per_μm_eV": 3.61, "direct_absorption_at_589_nm_per_μm": 0, "efficiency_of_an_ideal_solar_cell_0.5_μm_thick_by_direct_absorption_percent": 5.6}, "structure": {"cell": {"a": 15.098, "b": 3.519, "c": 7.192, "beta": 105.97}, "sites": [["Cu", "2a", 0, 0, 0], ["V", "2a", 0.1112, 0, 0.667], ["V", "2a", 0.3372, 0, 0.6905], ["V", "2a", 0.6725, 0, 0.3565], ["V", "2a", 0.8771, 0, 0.3373], ["O", "2a", 0.0049, 0, 0.5219], ["O", "2a", 0.0957, 0, 0.8857], ["O", "2a", 0.1893, 0, 0.4346], ["O", "2a", 0.2622, 0, 0.8146], ["O", "2a", 0.3767, 0, 0.4111], ["O", "2a", 0.4421, 0, 0.8529], ["O", "2a", 0.5734, 0, 0.1948], ["O", "2a", 0.6391, 0, 0.6125], ["O", "2a", 0.7537, 0, 0.2233], ["O", "2a", 0.828, 0, 0.601], ["O", "2a", 0.9155, 0, 0.147]], "relaxed_in": "r²SCAN", "starting_structure": "a calculated one from the Materials Project"}, "ground_state": {"method": "r²SCAN", "program": "dft", "energy_above_hull_meV_per_atom": 33, "magnetic_order": "ferromagnetic", "kind_of_order_is_decided_in_this_method": false}, "notes_on_the_results": {"notes": ["Every transition is moved up by 1.71 eV, which makes the least direct gap 2.78 eV, as in HSE06. The band gap in HSE06 is 2.48 eV, and without phonons nothing is absorbed between the two.", "The transition across r²SCAN's least direct gap, at the zone-boundary point k = (1, 0, 0), is weak: its Kane energy 2|p|²/m is 0.02 eV, as a mean over polarisations. The first transition at that point whose mean Kane energy is 1 eV or more lies 2.26 eV higher.", "Some polarisation reaches 1 per μm at 2.79 eV, and at 3.21 eV all of them do, a spread of 0.42 eV. The first polarisation lies along b and the last at 35° from c, 90° apart.", "Up to 10 eV, the mean ε₂, smoothed, has peaks of 9.1 at 5.5 eV and 6.4 at 7.9 eV.", "The mean index rises by 0.1227 from 656 to 486 nm, for an Abbe number of 12.4, which doesn't count, since with phonons the crystal would absorb some of that light across its indirect gap.", "Sunlight (AM1.5G) offers 6.4 mA/cm² above the band gap of 2.48 eV, of which a film 500 nm thick on a mirror, with no reflection at its front, absorbs 2.8 by direct transitions. With only the radiative loss of a perfect absorber with that gap, a film's efficiency would be 5.6%. That is as uncertain as the absorption near the edge.", "The shift exceeds the gap that it corrects, so the strength of the absorption near the edge is uncertain. Where that absorption is strong, the index is uncertain too, even at long wavelengths. In a magnet one shift for all transitions is crude, and those within an ion's own shell, which colour many such crystals, are missing.", "The remaining notes are on the crystal's structure and ground state.", "The magnetic order is undecided, since the lowest states are too close to rank with confidence.", "Without a U, the gap in r²SCAN of a compound with moments on an open d shell can be several times too narrow."]}, "run_times": {"this_property": ["HSE06 single point with band energies (16 atoms, 36 k-points, bands at 2 k-points, spin-polarised): 82 s on 16 vCPUs (AMD EPYC).", "r²SCAN single point with independent-particle optics, 2 runs (16 atoms, 288 k-points, spin-polarised): 75 s (1 k-point for the optics, 41 empty bands) and 14 min (63 empty bands) on 16 vCPUs (AMD EPYC).", "Together these used 4.5 vCPU-hours."]}}